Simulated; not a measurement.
{"formula": "La4InBiN", "space_group": "Cmcm", "property": "electric field gradients and quadrupole couplings", "method": {"name": "r²SCAN+rVV10", "program": "dft", "known_error": "In our tests on 74 crystals, none a known magnet or with a U, 83 quadrupole couplings lay typically 10% from the measured ones, but small ones can be far off, and in four salts with nearly degenerate d orbitals Fe's Mössbauer splittings were mostly 1.6 to 3 times too large."}, "notes": ["The gradients are for atoms at rest. Vzz is the tensor's principal value of largest size. A coupling is the size of eQVzz/h, for the isotope's tabulated quadrupole moment Q (Stone, IAEA, INDC(NDS)-0833, 2021, and for Bi arXiv:2503.19488). A site's number counts its element's sites in the structure's order. The gradients are calculated with harder PAW data than usual, which can change the gradients at elements other than Bi by about a tenth.", "Spin–orbit coupling is left out, which can move the gradients at and beside In and Bi. In our tests it moved some heavy elements' by next to nothing, and Bi's in Bi₂Se₃ by over half.", "The gradients are those of the magnetic state, whose order, uneven filling of the orbitals or slight distortion can give a site a gradient or an asymmetry that the structure's symmetry forbids. Where it makes a site's atoms differ, the largest is given. An NQR line leaves out the hyperfine field of that order, which would split it."], "caution": "Some of these results are doubtful; see the notes after them.", "values": {"sites": {"La1": {"Vzz_1e21_V_per_m2": 6.69, "asymmetry": 0.96, "isotope": "139La", "quadrupole_coupling_size_MHz": 33.3, "highest_NQR_line_MHz": 6.42}, "La2": {"Vzz_1e21_V_per_m2": -11.5, "asymmetry": 0.63, "isotope": "139La", "quadrupole_coupling_size_MHz": 57.2, "highest_NQR_line_MHz": 11.7}, "La3": {"Vzz_1e21_V_per_m2": -27.8, "asymmetry": 0.4, "isotope": "139La", "quadrupole_coupling_size_MHz": 138, "highest_NQR_line_MHz": 29.2}, "In": {"Vzz_1e21_V_per_m2": -4.54, "asymmetry": 0.17, "isotope": "115In", "quadrupole_coupling_size_MHz": 84.8, "highest_NQR_line_MHz": 14.1}, "Bi": {"Vzz_1e21_V_per_m2": 11.3, "asymmetry": 0.56, "Vzz_axis": "along a (towards a neighbouring La)", "isotope": "209Bi", "quadrupole_coupling_size_MHz": 116, "highest_NQR_line_MHz": 18.8}, "N": {"Vzz_1e21_V_per_m2": 2.36, "asymmetry": 0.08, "isotope": "14N", "quadrupole_coupling_size_MHz": 1.16, "highest_NQR_line_MHz": 0.895}}}, "structure": {"cell": {"a": 6.953, "b": 17.659, "c": 6.937}, "sites": [["La", "4c", 0, 0.069, 0.25], ["La", "4c", 0, 0.4131, 0.25], ["La", "8d", 0.25, 0.25, 0], ["In", "4c", 0, 0.8871, 0.25], ["Bi", "4c", 0, 0.6091, 0.25], ["N", "4c", 0, 0.2784, 0.25]], "relaxed_in": "r²SCAN+rVV10", "starting_structure": "a calculated one from the Alexandria database"}, "ground_state": {"method": "r²SCAN+rVV10", "program": "dft", "energy_above_hull_meV_per_atom": 99, "magnetic_order": "ferromagnetic", "kind_of_order_is_decided_in_this_method": false}, "notes_on_the_results": {"notes": ["By Löwdin's projections, Bi's p orbital along the axis of Vzz holds 1.26 electrons, and the two across it 1.29 each on average. These counts move charge from anions to cations, so they compare only between sites with like neighbours, and to about 0.03 electron. In our tests an imbalance of under 0.2 electron followed the gradient poorly.", "At La1, La2, La3, In and N, a coarser mesh of k-points may change the gradient by up to a quarter, or by 0.04 × 10²¹ V/m² where it is small.", "Where the asymmetry is near 1, Vzz's sign and axis say little.", "The remaining notes are on the crystal's structure and ground state.", "The crystal's relaxation moved far from the starting structure.", "The magnetic order is undecided, since the lowest states are too close to rank with confidence. DFT often gives a metal weak moments that the real one lacks, so this one's may not be real."]}, "run_times": {"this_property": ["r²SCAN+rVV10 single point with electric field gradients, 2 runs (14 atoms, spin-polarised, 800 eV cutoff): 2.9 min (200 k-points) and 3.1 min (480 k-points) on 16 vCPUs.", "r²SCAN+rVV10 single point (14 atoms, 200 k-points, spin-polarised): 42 s on 16 vCPUs (AMD EPYC).", "Together these used 1.8 vCPU-hours."]}}